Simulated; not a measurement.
{"formula": "NiRh2Ir", "space_group": "Pmmm", "property": "Bader charges", "method": {"name": "r²SCAN, with Bader's analysis of the density", "program": "our DFT code", "known_error": "In our tests on over 100 crystals, our DFT code's and VASP's mean charges of an element differed by 0.01 e in the median, and by about 0.3 e at most, in perchlorates, where our DFT code's match a calculation with all the electrons."}, "notes": ["A Bader charge is not an oxidation state: in a salt it's usually smaller, and in an alloy it also counts how the atoms share the space.", "Our own script averages the atoms' charges, and gives any maximum of the density on a bond between two like atoms of a non-metal or metalloid to those atoms.", "Electrons between the atoms, as in an electride, count as an atom's unless the density has a maximum there.", "The values leave out spin–orbit coupling.", "The remaining notes are on the crystal's structure and ground state.", "r²SCAN can give a metal moments that are too large, or that the real one lacks, and can choose the wrong order."], "structure": {"cell": {"a": 2.679, "b": 3.741, "c": 5.257}, "sites": [["Ni", "1a", 0, 0, 0], ["Rh", "2t", 0.5, 0.5, 0.2457], ["Ir", "1c", 0, 0, 0.5]], "relaxed_in": "r²SCAN", "starting_structure": "a calculated one from the Alexandria database"}, "values": {"mean_charges_e": {"Ni": 0.23, "Rh": -0.03, "Ir": -0.16}, "mean_basin_volumes_Å3": {"Ni": 10.4, "Rh": 13.6, "Ir": 15.0}}, "ground_state": {"method": "r²SCAN", "program": "our DFT code", "energy_above_hull_meV_per_atom": 28, "magnetic_order": "antiferromagnetic"}, "run_times": {"this_property": ["Our DFT code, r²SCAN single point with Bader charges (8 atoms, 2,090 k-points, spin-polarised): 59 s on 16 vCPUs (Intel Xeon)."]}}